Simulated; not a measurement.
{"property": "binding of a point defect to a dislocation", "host": "GaP", "host_structure": "zinc-blende", "dislocation": "Lomer edge dislocation", "burgers_vector": "1/2⟨110⟩, 3.86 Å long", "line": "⟨110⟩", "glide_plane": "{001}", "core": "P core", "form": "5/7 ring (rings as seen along the line)", "defect": "Ni in place of Ga", "series": ["Substitutes for Ga, and its vacancy, at the Lomer edge dislocation (P core) in GaP, by defect", "Ni in place of Ga at the dislocations of GaP, by dislocation"], "definition": "The defect's energy in the perfect crystal less that at its best place found at the core, each over the same cell without it, so that a positive value means attraction. The defect is defined by the atoms added and removed, and may take any shape. The main value has the Fermi level at the middle of each method's own gap, and on each side the charge that HSE06 makes stable there, among those found. The cores' own bands keep their filling.", "cell": "A periodic cell of 560 atoms, 15.4 Å long along the line, has two straight dislocations of opposite sign. Each lies 19 Å from the nearest other, and the cell was strained to cancel its mean stress, except along the line. The two cores are chemically unlike, and can carry opposite charges, which shifts each one's electrostatic potential. One dislocation takes the defect.", "method": "Plane-wave PAW DFT in our DFT code, at 0 K, with no vibrations or spin–orbit coupling. Every run has a cutoff of 330 eV (the middle of its fade, and below the program's default for many elements) and Gaussian smearing of 0.01 eV. r²SCAN relaxed the structures, at its own lattice. The values in HSE06 and a dielectric-dependent r²SCAN hybrid (10.7% exact exchange, which is 1/ε∞ in r²SCAN) are single points on those. Each supercell's energy follows our DFT code's search for lower electronic states, magnetic ones included. The reference is a perfect supercell of 576 atoms with the same length along the line. Forces are under 0.02 eV/Å, at the k-point (¼, ¼, ¼). Charged cells have Kumagai and Oba's correction, with r²SCAN's static permittivity (a mean of 11.4), and the two cells are aligned by the potential at the atoms farthest from the cores. A charge counts only where our own test finds its carriers bound to the defect, and not spread through the cell or along a core. A carrier that only a hybrid's own relaxation would trap is missed.", "search": "At the core the learned potential PET-OMat made 56 relaxations, from unlike sites and from random leaps. At each charge of the main search another learned potential relaxed 35 starts. DFT relaxed 18 structures: the lowest of those and some sites picked for their strain or bonding, and at other charges its own lowest and some with a bond opened. The perfect crystal was searched likewise, with 5 in DFT.", "known_errors": "This kind of calculation missed its small check against measurements. In Si, r²SCAN binds neutral O 44% and neutral B 90% more strongly than measured, and neutral Au 53% more weakly, though measurements average over sites. A weaker check of sites, mostly against images of nitride alloys, passed with 9 of 10: in eight cases in GaN, AlN and diamond (four from one experiment) r²SCAN puts the solute on the observed side of the core, as its size alone would, and in GaN it picks the dislocation that gathers more Al, but not the one that gathers more Mg. Binding energies in other hosts, and the charge levels, are unchecked. In 15 repeats, a cell with 1.8 times the atoms changed r²SCAN's binding by 0.025 eV (3%) on average, and by up to 0.08 eV (20%) for a charged dopant in GaAs. In 5, a longer line changed it by 0.016 eV (1%) on average. In 29 random cases, two searches from different seeds, one twice as wide and neither with exchanges of atoms, gave main values within 0.05 eV in 25. For a vacancy and an interstitial in SiC they differed by 0.6 and 0.7 eV (19 and 66%). In 6 cases the energy at some charge differed by over 0.1 eV, so the other charges and the levels are less sure. On 67 bindings in 14 semiconductors, r²SCAN in VASP differed by 0.024 eV (2%) on average, and at most by 0.18 eV (43%), for Cu in InP. That leaves out five in which VASP ended in another spin state, and those in which it gave no value. In 58 tests of r²SCAN, PBEsol and RPBE on small cells, these settings gave forces within 0.5% of those at 600 eV with the default cores.", "doubts": ["A charged defect's binding here includes the electrostatic potential of a charged line, which depends on the distance to the other core, and in a real crystal on its screening.", "Some of these results are doubtful; see the notes after them."], "charge": {"at_the_core": -1, "in_the_perfect_crystal": -1}, "binding_energy_eV": {"r²SCAN": 0.84, "HSE06": 0.87, "dielectric-dependent r²SCAN hybrid": 0.87}, "agreement": "All find attraction. They span 0.03 eV, or 3% of their mean size.", "by_charge": {"+1": {"r²SCAN at the core": "leaves holes in a band", "r²SCAN in the perfect crystal": "leaves holes in a band"}, "0": {"r²SCAN at the core": "4 P at 2.14–2.25 Å, 1.0 μB", "r²SCAN in the perfect crystal": "4 P at 2.26 Å, 3.0 μB", "binding_eV": {"r²SCAN": 0.65, "HSE06": 0.66}}, "−1": {"r²SCAN at the core": "4 P at 2.24–2.42 Å, 2.0 μB", "r²SCAN in the perfect crystal": "4 P at 2.27 Å, 2.0 μB", "binding_eV": {"r²SCAN": 0.84, "HSE06": 0.87}}, "−2": {"r²SCAN at the core": "4 P at 2.22–2.35 Å, 1.0 μB", "r²SCAN in the perfect crystal": "4 P at 2.22–2.25 Å, 1.0 μB", "binding_eV": {"r²SCAN": 1.3, "HSE06": 1.36}}, "−3": {"r²SCAN at the core": "4 P at 2.22–2.30 Å, 0.0 μB, but not stable while the clean core is neutral, so the core itself may hold these carriers", "r²SCAN in the perfect crystal": "4 P at 2.17 Å, 0.0 μB"}}, "charge_levels": {"about": "Transitions between the charges that count, in eV above the perfect crystal's valence edge, so with no shallow, hydrogen-like ones. HSE06 has only the charges that r²SCAN makes stable in or near its gap, at the core or in the crystal. The core's are given only within the window in which the clean core stays neutral, as judged by the clean array's bands and by opening a bond to trap two carriers.", "r²SCAN": {"crystal's_gap": 1.85, "in_the_perfect_crystal": {"0/−1": 0.47, "−1/−2": 1.31}, "window": [0.34, 1.14], "at_the_core": {"−1/−2": 0.84}, "binding_eV_with_the_Fermi_level_at_the_window's_ends": [0.71, 1.14]}, "HSE06": {"crystal's_gap": 2.23, "in_the_perfect_crystal": {"0/−1": 0.38, "−1/−2": 1.64}, "window": [0.37, 1.59], "at_the_core": {"−1/−2": 1.14}, "binding_eV_with_the_Fermi_level_at_the_window's_ends": [0.86, 1.32]}}, "by_place": {"about": "r²SCAN's binding at each unlike place that it relaxed, with the charge 0 there and in the perfect crystal. It leaves out 3 where the defect didn't hold that charge or the other dislocation changed, which may be lower. ", "columns": ["x from the core's middle (Å)", "y", "the clean site's volume (% over the crystal's)", "nearest atoms", "binding (eV)"], "rows": [[-1.8, 2.2, -6.3, "4 P at 2.14–2.25 Å, with 1 μB, for 3 in the crystal", 0.65], [-5.3, 1.8, 0.0, "4 P at 2.19–2.31 Å, with 1 μB, for 3 in the crystal", 0.55], [0.0, 5.1, -8.8, "4 P at 2.17 Å", 0.41]]}, "structures_in_r²SCAN": {"about": "Of the main states. Atoms are given in Å from the guest, with z along the line, and at the core y normal to {001}. The crystal's nearest neighbours are 2.36 Å apart. A Löwdin charge depends on its basis, and suits only a comparison of the two places.", "clean_core": {"period_ang": 3.86, "in_7.71_ang_of_line": {"rings_of_3_4_5_or_7_atoms": {"5": 4, "7": 4}, "atoms_without_their_four_usual_neighbours": {"P bonded to 3 Ga and 1 P": 4}}, "shortest_and_longest_bonds_ang": {"Ga–P": [2.26, 2.55], "P–P": [2.24, 2.24]}, "least_and_greatest_bond_angle_deg": [94, 128]}, "at_the_core": {"ang_from_the_core's_middle": 2.8, "side": "away from the extra half-plane (stretched)", "clean_site's_Voronoi_volume_percent_over_the_crystal's": 7.6, "clean_site's_neighbours": {"P": 4}, "electron's_potential_energy_at_the_clean_site_over_the_far_atoms'_eV": -0.6, "nearest_atoms": "4 P at 2.24–2.42 Å", "ang_off_its_site": 0.1, "host_atoms_that_moved_over_0.3_bonds": 0, "Lowdin_charge_e": 0.81, "moment_added_to_the_cell_muB": 2.0, "guest's_Hirshfeld_moment_muB": 1.22, "charge_correction_eV": 0.06, "atoms": ["Ni 0.00 0.00 0.00", "P -1.48 1.69 0.00", "P -0.49 -1.34 1.81", "P -0.49 -1.34 -1.81", "P 2.03 1.33 0.00", "Ga 1.42 -2.80 1.91", "Ga 1.42 -2.80 -1.91", "Ga -0.99 3.05 1.88", "Ga -0.99 3.05 -1.88", "Ga -0.11 -0.08 3.79", "Ga -0.10 -0.08 -3.79", "Ga 3.84 -0.11 0.00", "Ga 2.55 2.65 1.89", "Ga 2.55 2.65 -1.90", "P -3.74 1.80 0.00", "Ga -2.59 -2.67 -1.92", "Ga -2.59 -2.67 1.92"]}, "in_the_perfect_crystal": {"nearest_atoms": "4 P at 2.27 Å", "ang_off_its_site": 0.1, "host_atoms_that_moved_over_0.3_bonds": 0, "Lowdin_charge_e": 0.83, "moment_added_to_the_cell_muB": 2.0, "guest's_Hirshfeld_moment_muB": 1.23, "charge_correction_eV": 0.06, "atoms": ["Ni 0.00 0.00 0.00", "P 1.08 -0.78 1.83", "P -0.07 2.26 -0.14", "P -2.16 -0.71 -0.13", "P 0.98 -0.71 -1.92", "Ga -0.01 -0.01 3.75", "Ga -1.13 3.12 1.78", "Ga 3.28 -0.01 1.86", "Ga 2.12 3.12 -0.10", "Ga -3.33 0.01 1.78", "Ga 1.09 -3.11 1.87", "Ga -2.24 -3.06 -0.09", "Ga 3.23 0.00 -2.00", "Ga 1.06 -3.06 -2.00", "Ga -0.03 0.01 -3.91", "Ga -3.36 0.01 -2.00", "Ga -1.14 3.16 -2.00"]}}, "notes_on_the_results": {"doubts": ["So whatever happens over about 5 Å from a core may owe more to the cell than to a lone dislocation."]}, "run_times": ["r²SCAN relaxation of the host alone in the dipole's cell, with a search for lower electronic states, in our DFT code (560 atoms): 37 s on one H200.", "a search of a defect's sites and shapes, with the learned potential PET-OMat, 2 runs (560 to 576 atoms): 99 to 132 s each on 16 vCPUs (Intel Xeon).", "r²SCAN relaxation of the defect in the dipole's cell, with a search for lower electronic states, in our DFT code, 18 runs (560 atoms): 77 to 129 s each on one H100.", "relaxations with a learned potential, and not DFT, 10 runs (560 to 576 atoms): 2 to 9 s each on one shared H100.", "HSE06 single point of the defect in the dipole's cell, with a search for lower electronic states, in our DFT code, 5 runs (560 atoms): 136 to 355 s each on one H100.", "HSE06 single point of the host alone in the dipole's cell, with a search for lower electronic states, in our DFT code (560 atoms): 84 s on one H200.", "r²SCAN relaxation of carriers that the clean core traps, in the dipole's cell, with a search for lower electronic states, in our DFT code, 2 runs (560 atoms): 68 to 69 s each on one H200.", "dielectric-dependent r²SCAN hybrid single point of the defect in the dipole's cell, with a search for lower electronic states, in our DFT code (560 atoms): 208 s on one H100.", "dielectric-dependent r²SCAN hybrid single point of the host alone in the dipole's cell, with a search for lower electronic states, in our DFT code (560 atoms): 104 s on one H200.", "r²SCAN relaxation of the host alone in the perfect supercell, with a search for lower electronic states, in our DFT code (576 atoms): 35 s on one H200.", "r²SCAN relaxation of the defect in the perfect supercell, with a search for lower electronic states, in our DFT code, 5 runs (576 atoms): 70 to 116 s each on one H100.", "HSE06 single point of the defect in the perfect supercell, with a search for lower electronic states, in our DFT code, 4 runs (576 atoms): 140 to 396 s each on one H100.", "HSE06 single point of the host alone in the perfect supercell, with a search for lower electronic states, in our DFT code (576 atoms): 79 s on one H200.", "dielectric-dependent r²SCAN hybrid single point of the defect in the perfect supercell, with a search for lower electronic states, in our DFT code (576 atoms): 262 s on one H100.", "dielectric-dependent r²SCAN hybrid single point of the host alone in the perfect supercell, with a search for lower electronic states, in our DFT code (576 atoms): 112 s on one H200."]}